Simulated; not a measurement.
{"formula": "Sr2Ga3Al", "space_group": "Fmmm", "property": "electric field gradients and quadrupole couplings", "method": {"name": "r²SCAN", "program": "dft", "known_error": "In our tests on 74 crystals, 83 quadrupole couplings of various elements lay typically 10% from the measured ones, and within 25% four times in five, though small ones can be far off."}, "notes": ["The gradients are for atoms at rest. Vzz is the tensor's principal value of largest size. A coupling is the size of eQVzz/h, for the isotope's tabulated quadrupole moment Q (Stone, IAEA, INDC(NDS)-0833, 2021). A site's number counts its element's sites in the structure's order."], "caution": "Some of these results are doubtful; see the notes after them.", "structure": {"cell": {"a": 8.7, "b": 9.624, "c": 15.055}, "sites": [["Sr", "8f", 0.25, 0.25, 0.25], ["Sr", "8h", 0, 0.2467, 0], ["Ga", "8i", 0, 0, 0.1657], ["Ga", "16n", 0.2486, 0, 0.0827], ["Al", "8i", 0, 0, 0.3336]], "relaxed_in": "r²SCAN", "starting_structure": "a calculated one from the Alexandria database"}, "values": {"sites": {"Sr1": {"Vzz_1e21_V_per_m2": -0.7, "asymmetry": 0.57, "isotope": "87Sr", "quadrupole_coupling_size_MHz": 5.19, "highest_NQR_line_MHz": 0.841}, "Sr2": {"Vzz_1e21_V_per_m2": -0.92, "asymmetry": 0.43, "isotope": "87Sr", "quadrupole_coupling_size_MHz": 6.79, "highest_NQR_line_MHz": 1.11}, "Ga1": {"Vzz_1e21_V_per_m2": 4.55, "asymmetry": 0.42, "isotope": "69Ga", "quadrupole_coupling_size_MHz": 18.8, "highest_NQR_line_MHz": 9.68}, "Ga2": {"Vzz_1e21_V_per_m2": 4.59, "asymmetry": 0.42, "isotope": "69Ga", "quadrupole_coupling_size_MHz": 19.0, "highest_NQR_line_MHz": 9.76}, "Al": {"Vzz_1e21_V_per_m2": 1.37, "asymmetry": 0.05, "Vzz_axis": "along b", "isotope": "27Al", "quadrupole_coupling_size_MHz": 4.86, "highest_NQR_line_MHz": 1.46}}}, "ground_state": {"method": "r²SCAN", "program": "dft", "energy_above_hull_meV_per_atom": 3, "magnetic_order": "none"}, "notes_on_the_results": {"notes": ["By Löwdin's projections, Al's p orbital along the axis of Vzz holds 0.79 electrons, and the two across it 0.73 each on average. These counts move charge from anions to cations, so they compare only between sites with like neighbours, and to about 0.03 electron. In our tests an imbalance of under 0.2 electron followed the gradient poorly.", "At Sr1, Sr2, Ga1 and Ga2, a coarser mesh of k-points may change the gradient by up to a quarter, or by 0.04 × 10²¹ V/m² where it is small."]}, "run_times": {"this_property": ["r²SCAN single point with electric field gradients, 2 runs (12 atoms): 10 s (288 k-points) and 15 s (600 k-points) on 16 vCPUs (AMD EPYC).", "r²SCAN single point (12 atoms, 288 k-points): 12 s on 16 vCPUs (AMD EPYC).", "Together these used 9.9 vCPU-minutes."]}}